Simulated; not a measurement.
{"formula": "SrPtSi", "space_group": "P2_13", "property": "band gap", "method": {"name": "HSE06, without phonons or spin–orbit coupling", "program": "dft", "known_error": "In our tests HSE06 closed several narrow gaps, of up to 0.3 eV, and an optical one of 0.75 eV. A zero can also be false where the real crystal has a lower symmetry."}, "structure": {"cell": {"a": 6.51}, "sites": [["Sr", "4a", 0.1184, 0.1184, 0.1184], ["Pt", "4a", 0.8385, 0.8385, 0.8385], ["Si", "4a", 0.4091, 0.4091, 0.4091]], "relaxed_in": "r²SCAN", "starting_structure": "a calculated one from the Materials Project"}, "values": {"band_gap_eV": 0.0, "band_gap_with_spin_orbit_eV": null}, "ground_state": {"method": "r²SCAN", "program": "dft", "energy_above_hull_meV_per_atom": 0, "band_gap_eV": 0.0, "band_gap_with_spin_orbit_eV": 0.0, "magnetic_order": "none"}, "notes_on_the_results": {"notes": ["HSE06 with spin–orbit coupling wasn't run, since so plain a metal would have no gap with it either."]}, "run_times": {"this_property": ["HSE06 single point with band energies (12 atoms, 54 k-points, bands at 2 k-points): 61 s on 16 vCPUs (Intel Xeon)."]}}